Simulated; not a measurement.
{"formula": "NiAl2O4", "space_group": "Imma", "property": "surface energy and band edges", "of": {"face": "(1 1 0)", "termination": "half a plane of Ni, with 2 O at 0.89 Å beneath it as cut"}, "method": {"name": "r²SCAN+U (U = 2.4 eV on Ni) on a slab", "program": "dft"}, "notes": ["The cut leaves half of one plane on each side, and a face that ends in a whole plane can have very different values.", "The cut breaks 12.3 Al–O (1.90 to 1.93 Å) and 6.2 Ni–O (1.95 to 1.96 Å) bonds per nm², for the two new faces together.", "With a U, the d or f electrons at a face may have several states, and no other was sought.", "The slab is bare and stoichiometric. A learned potential (PET-OMat) chose its cut and starting positions, from which r²SCAN+U relaxed it, with its middle held.", "The remaining notes are on the crystal's structure and ground state.", "In our tests on oxides of divalent Mn or Ni, the gap in r²SCAN with a U was mostly too narrow, by up to 1.8 eV.", "r²SCAN+U can choose the wrong magnetic order, or give one to a crystal that really has none."], "caution": "Some of these results are doubtful; see the notes after them.", "structure": {"cell": {"a": 5.689, "b": 5.861, "c": 7.936}, "sites": [["Ni", "4e", 0, 0.25, 0.6344], ["Al", "4a", 0, 0, 0], ["Al", "4c", 0.25, 0.25, 0.25], ["O", "8h", 0, 0.0358, 0.2382], ["O", "8i", 0.2214, 0.25, 0.0096]], "relaxed_in": "r²SCAN+U (U = 2.4 eV on Ni)", "starting_structure": "a calculated one from the Materials Project", "slab": {"atoms": 140, "thickness_A": 20.4, "surface_cell": {"a": 8.17, "b": 7.94, "gamma": 90.0}}}, "values": {"surface_energy_J_per_m2": null, "ionisation_energy_eV": null, "electron_affinity_eV": null}, "ground_state": {"method": "r²SCAN+U", "program": "dft", "energy_above_hull_meV_per_atom": 60, "magnetic_order": "antiferromagnetic"}, "notes_on_the_results": {"notes": ["The slab, or the cell that it's set against, may not have kept the crystal's state of spins and orbitals. So its figures are unreliable, and none is given as a value.", "The remaining notes are on the crystal's structure and ground state.", "The crystal's relaxation began in space group Fd-3m with 14 atoms in the primitive cell, and didn't keep that symmetry.", "The crystal lies 60 meV per atom above another structure of this formula, one from OQMD in space group P4_122."], "on_the_method": {"known_error": "None applies, since it gives no value."}}, "run_times": {"this_property": ["The learned potential PET-OMat, first guess at the structure, which DFT may not use (28 atoms): 15 s on 4 vCPUs (Intel Xeon).", "The learned potential PET-OMat, screening and relaxations of candidate slabs, 7 runs: from 7 s (at most 96 atoms) to 10 min (at most 200 atoms, 6 faces) on 16 vCPUs, summing to 25 min.", "r²SCAN+U relaxation in a fixed cell, with its SCF unconverged (84 atoms, 6 k-points, spin-polarised, cell with vacuum): 12 min on 16 vCPUs (AMD EPYC).", "r²SCAN+U relaxation in a fixed cell (84 atoms, 6 k-points, spin-polarised, cell with vacuum, 7 steps): 57 min on 32 vCPUs (AMD EPYC).", "r²SCAN+U relaxation in a fixed cell (140 atoms, 6 k-points, spin-polarised, cell with vacuum, 7 steps): 1.9 h on 16 vCPUs (AMD EPYC).", "r²SCAN+U single point, 7 runs (spin-polarised): from 17 s (28 atoms, 4×4×4 k-mesh) to 55 min (140 atoms, 9 k-points, cell with vacuum) on 16 vCPUs (AMD EPYC), summing to 79 min.", "r²SCAN+U single point (28 atoms, 54 k-points, spin-polarised): 68 s on 4 vCPUs (AMD EPYC).", "r²SCAN+U single point, 5 runs (spin-polarised, cell with vacuum): from 24 min (84 atoms, 100 k-points) to 3.4 h (224 atoms, 8 k-points) on 32 vCPUs, summing to 6.6 h.", "r²SCAN+U single point with band energies (140 atoms, 9 k-points, bands at 20 k-points, spin-polarised, cell with vacuum): 81 min on 16 vCPUs (AMD EPYC).", "r²SCAN+U single point with band energies (28 atoms, 36 k-points, bands at 1 k-point, spin-polarised): 35 s on 4 vCPUs (AMD EPYC).", "r²SCAN+U single point, with its SCF unconverged (84 atoms, 16 k-points, spin-polarised, cell with vacuum): 20 min on 16 vCPUs (Intel Xeon).", "r²SCAN+U single point, with its SCF unconverged, 2 runs (224 atoms, spin-polarised, cell with vacuum): 50 min (6 k-points) and 2.4 h (8 k-points) on 32 vCPUs.", "r²SCAN+U single point, out of memory, 4 runs (224 atoms, spin-polarised, cell with vacuum): from 14 s (6 k-points) to 2.0 min (30 k-points) on 32 vCPUs, summing to 4.5 min.", "HSE06 single point with band energies (28 atoms, 36 k-points, bands at 1 k-point, spin-polarised): 4.4 min on 16 vCPUs (AMD EPYC).", "Together these used 437 vCPU-hours.", "These runs were for 5 cuts of its faces together."]}}